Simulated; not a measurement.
{"formula": "Pu2Ti2O5Te2", "space_group": "I4/mmm", "property": "band gap", "method": {"name": "HSE06, without phonons or spin–orbit coupling", "program": "dft"}, "notes": ["HSE06 exaggerates a metal's splitting of the spins, and can make a half-metal of one that really has no such gap, or no moments.", "The calculation keeps the crystal's symmetry, so it could miss a gap that needs orbitals or charges to order, or atoms to pair.", "The remaining notes are on the crystal's structure and ground state.", "A partly filled 5f shell has several states in r²SCAN, and a calculation can end in one that is up to 0.1 eV per atom above the lowest, with another gap and another ranking of the magnetic orders.", "r²SCAN puts the filled 5f levels of plutonium too high and the empty ones too low, which can close a gap, and then makes its magnetic order unreliable.", "Without a U, r²SCAN+rVV10 can turn an insulating oxide or halide with moments into a metal.", "r²SCAN+rVV10 can give a metal moments that are too large, or that the real one lacks, and can choose the wrong order."], "caution": "Some of these results are doubtful; see the notes after them.", "values": {"band_gap_eV": 0.0, "gap_of_one_spin_eV": 0.4}, "structure": {"cell": {"a": 3.917, "c": 25.553}, "sites": [["Pu", "4e", 0, 0, 0.3591], ["Ti", "4e", 0, 0, 0.0703], ["O", "2a", 0, 0, 0], ["O", "8g", 0, 0.5, 0.0857], ["Te", "4e", 0, 0, 0.1983]], "relaxed_in": "r²SCAN+rVV10", "starting_structure": "a calculated one from the Alexandria database"}, "ground_state": {"method": "r²SCAN+rVV10", "program": "dft", "energy_above_hull_meV_per_atom": 34, "band_gap_eV": 0.0, "band_gap_with_spin_orbit_eV": 0.0, "magnetic_order": "ferromagnetic", "kind_of_order_is_decided_in_this_method": false}, "notes_on_the_results": {"notes": ["The bands touch, cross or nearly do, so any gap is under 0.05 eV.", "The band edges aren't followed once the gap has closed, so how far the bands overlap or have crossed is unknown.", "It is a half-metal in HSE06: the minority spin has a gap of 0.40 eV, with the Fermi level about 0.2 eV above the gap's lower edge.", "In r²SCAN+rVV10 it is a half-metal too.", "The remaining notes are on the crystal's structure and ground state.", "The ground state's moments on plutonium are the spins alone, without the orbital moments that spin–orbit coupling brings. The real moments on plutonium, and their order, may be quite different, or they may vanish.", "The magnetic order is undecided, since the lowest states are too close to rank with confidence.", "Spin–orbit coupling takes the ground state's density of states at the Fermi level from 0.09 to 0.36 per eV per atom."], "on_the_method": {"known_error": "In our tests HSE06 and r²SCAN disagreed on which magnets are half-metals, as on Co₂MnSi and Co₂FeSi, and we have no test of one spin's gap against measurement."}}, "run_times": {"this_property": ["HSE06 single point with band energies, 4 runs (11 atoms, 147 k-points, spin-polarised): from 5.5 min (bands at 2 k-points) to 19 min (bands at 9 k-points) on 16 vCPUs, summing to 53 min.", "HSE06 single point with band energies (11 atoms, 147 k-points, bands at 9 k-points, spin-polarised): 8.7 min on 32 vCPUs (AMD EPYC).", "PBEsol+U single point, 2 runs (11 atoms, 25 k-points, spin-polarised): 7 to 10 s each on 4 vCPUs (AMD EPYC).", "PBEsol+U search for the lowest filling of the orbitals (11 atoms, 25 k-points, spin-polarised, light settings): 41 s on 4 vCPUs (AMD EPYC).", "Together these used 19 vCPU-hours."]}}